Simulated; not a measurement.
{"formula": "Ca2TeO5", "space_group": "C2/c", "property": "Seebeck coefficient against doping and temperature", "of": {"carriers": "electrons"}, "method": {"name": "Boltzmann equation at a constant relaxation time, on r²SCAN's bands with spin–orbit coupling", "program": "The DFT code and BoltzTraP2 26.3.1", "known_error": "In our only tests with gaps over 1 eV in r²SCAN, on three oxides and TiCoSb, whose gaps reach 2.2 eV, it fell short of all 14 measured coefficients, typically by a third."}, "notes": ["BoltzTraP2 interpolated the bands from 212 k-points that symmetry leaves distinct, and misses further points near the edges by about 1 meV.", "Each mass is that of one parabolic band with as many electrons and the same conductivity or Seebeck coefficient.", "The values without an axis are for grains of all orientations side by side. In so low a symmetry the axes are the conductivity's principal ones, which are found anew at each doping and temperature.", "While one sign of carrier conducts, the coefficient depends on how the relaxation time changes with energy, and not on its length. The second set of values has scattering in proportion to the density of states, which in doped crystals missed measurements by more, nearly always falling short, and sometimes had the wrong sign.", "The highest power factor is sought among the dopings of 10¹⁷ to 10²¹ per cm³ that give the coefficient the carriers' own sign, and leave the Fermi level within 0.5 eV of the gap.", "Doping only moves the Fermi level in the static crystal's bands, which is crude at 10²¹ per cm³. Phonon drag and polarons are left out, and whether the crystal can be so doped or so heated isn't calculated.", "The remaining notes are on the crystal's structure and ground state.", "The gap in r²SCAN is typically 20 to 30% too narrow, by our tests."], "values": {"net_doping_per_cm3": [1e+18, 1e+19, 1e+20, 1e+21], "seebeck_coefficient_microvolt_per_K": {"300 K": [-419, -227, -77, -20], "600 K": [-511, -315, -139, -40], "900 K": [-567, -370, -185, -58]}, "seebeck_coefficient_with_scattering_by_density_of_states_microvolt_per_K": {"300 K": [-366, -180, -45, 4], "600 K": [-456, -261, -90, 7], "900 K": [-507, -310, -127, 4]}, "seebeck_coefficient_by_axis_microvolt_per_K": {"best conducting": {"300 K": [-420, -228, -78, -24], "600 K": [-512, -316, -140, -44], "900 K": [-570, -373, -188, -60]}, "second": {"300 K": [-420, -228, -79, -23], "600 K": [-513, -318, -142, -49], "900 K": [-572, -375, -190, -73]}, "third": {"300 K": [-417, -225, -75, -8], "600 K": [-506, -310, -132, -16], "900 K": [-558, -360, -173, -27]}}, "conductivity_over_relaxation_time_1e18_per_ohm_m_s": {"300 K": [0.049, 0.48, 4.4, 29], "600 K": [0.045, 0.45, 4.2, 28], "900 K": [0.042, 0.41, 3.9, 26]}, "conductivity_over_relaxation_time_by_axis_1e18_per_ohm_m_s": {"best conducting": {"300 K": [0.056, 0.56, 5.2, 37], "600 K": [0.053, 0.52, 4.9, 35], "900 K": [0.049, 0.49, 4.6, 33]}, "second": {"300 K": [0.048, 0.48, 4.5, 32], "600 K": [0.045, 0.45, 4.3, 31], "900 K": [0.042, 0.42, 4.0, 30]}, "third": {"300 K": [0.041, 0.41, 3.7, 18], "600 K": [0.038, 0.37, 3.4, 17], "900 K": [0.034, 0.33, 3.1, 15]}}, "fermi_level_above_the_conduction_band_bottom_eV": {"300 K": [-0.06, 0.01, 0.13, 0.49], "600 K": [-0.18, -0.06, 0.11, 0.48], "900 K": [-0.32, -0.14, 0.07, 0.45]}, "conductivity_mass_in_electron_masses": {"300 K": [0.58, 0.59, 0.64, 0.98], "600 K": [0.62, 0.63, 0.67, 1.0], "900 K": [0.68, 0.68, 0.72, 1.1]}, "seebeck_mass_in_electron_masses": {"300 K": [0.56, 0.56, 0.58, 0.68], "600 K": [0.57, 0.57, 0.59, 0.67], "900 K": [0.59, 0.59, 0.6, 0.66]}, "highest_power_factor_over_relaxation_time_1e10_W_per_m_K2_s": {"300 K": 3.0, "600 K": 8.1, "900 K": 14}, "doping_at_that_power_factor_per_cm3": {"300 K": 3e+19, "600 K": 1e+20, "900 K": 2e+20}, "seebeck_coefficient_at_that_power_factor_microvolt_per_K": {"300 K": -137, "600 K": -139, "900 K": -143}, "gap_of_these_bands_eV": 3.13}, "structure": {"cell": {"a": 11.067, "b": 5.427, "c": 7.504, "beta": 109.69}, "sites": [["Ca", "8f", 0.173, 0.4729, 0.3352], ["Te", "4a", 0, 0, 0], ["O", "4e", 0, 0.1249, 0.25], ["O", "8f", 0.1311, 0.2331, 0.0279], ["O", "8f", 0.1338, 0.2392, 0.6007]], "relaxed_in": "r²SCAN", "starting_structure": "a calculated one from the Alexandria database"}, "ground_state": {"method": "r²SCAN", "program": "dft", "energy_above_hull_meV_per_atom": 8, "magnetic_order": "none"}, "notes_on_the_results": {"notes": ["The bands have a gap of 3.13 eV, against a gap of 3.12 eV without spin–orbit coupling.", "Within 0.3 eV of their bottom, the conduction bands have minima at Γ (one valley).", "The remaining notes are on the crystal's structure and ground state.", "Another structure of this formula, one built by analogy with a form of Ca₂UO₅, in space group P2_1/c, lies 6 meV per atom below the crystal."]}, "run_times": {"this_property": ["r²SCAN+SOC single point with band energies, 3 runs (16 atoms, 50 k-points): from 19 s (bands at 29 k-points) to 62 s (bands at 165 k-points) on 16 vCPUs (Intel Xeon), summing to 1.9 min.", "BoltzTraP2, band interpolation and Boltzmann transport (16 atoms, 10 bands, 212 irreducible k-points): 5 s on 4 vCPUs (AMD EPYC).", "BoltzTraP2, band interpolation and search for valleys (16 atoms, 10 bands, 212 irreducible k-points): 3 s on 4 vCPUs (AMD EPYC).", "Together these used 30 vCPU-minutes."]}}